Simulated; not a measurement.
{"formula": "Hf3TiIr12", "space_group": "P4/mmm", "property": "relaxed structure and formation energy", "method": {"name": "r²SCAN", "program": "dft", "known_error": "On alloys and other crystals with few anions or none in our tests, it missed measured formation enthalpies by 0.05 eV per atom and volumes by 1.5% on average. Its competing phases and elements may have used any of our builds. Put on one zero, their energies agreed within 0.13 meV per atom in nine of ten, but about one magnetic run in fifty ended in another state."}, "notes": ["A learned potential took the relaxation's first steps, and DFT finished it. No distortion of lower symmetry was looked for, except any that an order of spins or orbitals brings, so the crystal may be unstable against one.", "The values with spin–orbit coupling rest on a further run, with no atom moved. All the others leave it out.", "The hull is built from a list of measured and predicted phases of these elements, in the same method. Most of those were relaxed by a learned potential and then loosely by DFT, which in a few left the potential's cell as it was.", "In our tests the cohesive energies of 22 transition metals missed by 0.4 eV per atom on average, and a compound carries its elements' errors in proportion.", "The states at the Fermi level are averaged over about 0.1 eV.", "A label such as Hf1 counts that element's sites, in the structure's order.", "The formation energy is relative to hcp Hf, ω-Ti (lower in r²SCAN than its usual form) and fcc Ir.", "Our list of phases has no other structure of this formula, so none was compared."], "structure": {"cell": {"a": 3.921, "c": 15.672}, "sites": [["Hf", "1a", 0, 0, 0], ["Hf", "2g", 0, 0, 0.2525], ["Ti", "1b", 0, 0, 0.5], ["Ir", "1c", 0.5, 0.5, 0], ["Ir", "1d", 0.5, 0.5, 0.5], ["Ir", "2h", 0.5, 0.5, 0.2527], ["Ir", "4i", 0, 0.5, 0.1265], ["Ir", "4i", 0, 0.5, 0.3803]], "relaxed_in": "r²SCAN", "before_relaxation": {"source": "a guess, made by putting other elements into another crystal's structure, and relaxing or resizing it with learned potentials", "space_group": "P4/mmm", "cell": {"a": 3.924, "c": 15.68}, "sites": [["Hf", "1a", 0, 0, 0], ["Hf", "2g", 0, 0, 0.2522], ["Ti", "1b", 0, 0, 0.5], ["Ir", "1c", 0.5, 0.5, 0], ["Ir", "1d", 0.5, 0.5, 0.5], ["Ir", "2h", 0.5, 0.5, 0.2521], ["Ir", "4i", 0, 0.5, 0.1264], ["Ir", "4i", 0, 0.5, 0.3802]]}}, "values": {"formation_energy_eV_per_atom": -0.828, "energy_above_hull_meV_per_atom": 3, "cohesive_energy_eV_per_atom": 7.66, "band_gap_eV": 0.0, "states_at_fermi_level_per_eV_per_atom": 0.67, "unenhanced_sommerfeld_coefficient_mJ_per_K2_per_mol_of_atoms": 1.57, "density_g_per_cm3": 19.92, "volume_Å3_per_atom": 15.06, "magnetic_order": "none", "formation_energy_with_spin_orbit_eV_per_atom": -0.824, "band_gap_with_spin_orbit_eV": 0.0, "states_at_fermi_level_with_spin_orbit_per_eV_per_atom": 0.67, "dimensions_of_bonding": 3, "is_polar": false, "nearest_neighbours_Å": {"Ir–Ir": 2.71, "Ti–Ir": 2.71, "Hf–Ir": 2.77}, "neighbours": {"Hf1 and Hf2": "12 Ir at 2.77 to 2.80 Å [cuboctahedron]", "Ti": "12 Ir (8 at 2.71 and 4 at 2.77 Å) [cuboctahedron]", "Ir1, Ir3 and Ir4": "4 Hf at 2.77 to 2.79 Å and 8 Ir at 2.77 to 2.80 Å [cuboctahedron]", "Ir2": "8 Ir at 2.71 Å and 4 Ti at 2.77 Å [cuboctahedron]", "Ir5": "2 Ti at 2.71 Å, 8 Ir (2 at 2.71, 4 at 2.77 and 2 at 2.80 Å) and 2 Hf at 2.80 Å [cuboctahedron]"}, "shortest_distances_of_other_pairs_Å": {"Hf–Ti": 3.88, "Hf–Hf": 3.92, "Ti–Ti": 3.92}, "lowest_mixture_of_other_formulas": [{"formula": "HfIr3", "space_group": "Pm-3m", "share_of_atoms": 0.75, "formation_energy_eV_per_atom": -0.848, "structure_is_from": "the Materials Project"}, {"formula": "TiIr3", "space_group": "Pm-3m", "share_of_atoms": 0.25, "formation_energy_eV_per_atom": -0.782, "structure_is_from": "the Materials Project"}], "energy_above_that_mixture_meV_per_atom": 3}, "notes_on_the_results": {"notes": ["The relaxed crystal is itself among the listed phases, one built by analogy with a form of Hf₃TiPt₁₂.", "No lower state came from starting with parallel or opposed spins."]}, "run_times": {"relaxation_and_ground_state": ["The learned potential PET-MAD, first guess at the structure, which DFT may not use (16 atoms): 14 s on 4 vCPUs (AMD EPYC).", "r²SCAN single point, 2 runs (16 atoms): 19 s (243 k-points, light settings) and 22 s (32 k-points, spin-polarised) on 4 vCPUs (Intel Xeon).", "r²SCAN single point, 11 runs (16 atoms): from 13 s to 30 s (both of those: 243 k-points, spin-polarised, light settings) on 16 vCPUs, summing to 4.2 min.", "r²SCAN relaxation (16 atoms, 196 k-points, 4 steps): 28 s on 16 vCPUs (Intel Xeon).", "r²SCAN single point with band energies (16 atoms, 196 k-points, bands at 111 k-points): 25 s on 16 vCPUs (Intel Xeon).", "r²SCAN single point with density of states (16 atoms, 98 k-points, 784-point k-mesh for the density of states): 21 s on 16 vCPUs (Intel Xeon).", "r²SCAN+SOC single point with density of states (16 atoms, 98 k-points, 784-point k-mesh for the density of states): 65 s on 16 vCPUs (AMD EPYC).", "Together these used 1.8 vCPU-hours."]}}